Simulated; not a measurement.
{"formula": "CoRhGa2", "space_group": "P4/mmm", "property": "optical response and colour of a metal", "method": {"name": "r²SCAN", "program": "dft", "known_error": "In our tests on 21 metals, its reflectance near 633 nm missed the measured one by 4 percentage points in the median, but by 19 to 28 in copper, TiN and AuAl₂, and in an earlier test by 38 in VN."}, "notes": ["The spectrum is that of independent particles, without local fields or spin–orbit coupling. The free electrons' damping isn't calculated, but taken as 0.1 eV. The transitions between bands are smeared by 0.1 eV, and their lifetimes, which would smooth peaks and dips, are left out.", "A reflectance is a flat surface's at normal incidence, and the colour is that of its mirror reflection in daylight. They and ε are means over polarisations. The film is free-standing and has that mean ε, and the sunlight is AM1.5G. The sphere is far smaller than the wavelength, and a value for a range is a mean over photon energy.", "These are the figures of the magnetic order that is given, and can change much with that order. The plasma energy and colour can be far off if the moments are false. Its magnetic order, with its orbitals, has less symmetry than the structure, and so adds to any difference between polarisations. Domains, or warmth, would average that part out.", "The lowest plasmon is taken as the first energy at which ε₁ rises through zero with an ε₂ under 2, or under 5 if that zero is sharp. The strongest peak of energy loss can lie far higher. Over 8 eV ε₁ often grazes zero, so the plasmon can be many eV wide, and another zero could have counted. Its energy hasn't been tested against measurement.", "The remaining notes are on the crystal's structure and ground state.", "r²SCAN puts the magnetic metals Cr, Fe and Co too low in energy beside many of their compounds, so one that has been made can seem unstable, most of all where that element is among its competing phases.", "r²SCAN can give a metal moments that are too large, or that the real one lacks, and can choose the wrong order."], "caution": "The crystal's structure or ground state is in some doubt; see the notes after the results.", "values": {"unscreened_plasma_energy_of_free_electrons_eV": 4.1, "polarisation_of_plasmon_and_onset": "along c", "lowest_plasmon_eV": 18.45, "interband_onset_eV": null, "reflectance_percent": {"450 nm": 46, "550 nm": 47, "633 nm": 48, "650 nm": 49}, "permittivity_at_633_nm": {"ε1": 1.8, "ε2": 16}, "interband_ε2": {"0.5 eV": 39, "0.75 eV": 29, "1 eV": 27, "1.25 eV": 25, "1.5 eV": 20, "2 eV": 16, "3 eV": 11, "5 eV": 7.2}, "colour_CIELAB": {"L*": 74, "a*": 1, "b*": 1, "C*": 1}, "sunlight_absorbed_by_an_opaque_piece_percent": 47, "daylight_through_a_10_nm_film_percent": 29, "width_of_hyperbolic_range_eV": null, "absorption_of_a_small_sphere_in_water_um2_per_um3": {"400 to 700 nm": 16, "700 to 1350 nm": 6.2}, "mean_interband_ε2_from_800_to_2500_nm": 27}, "structure": {"cell": {"a": 2.926, "c": 5.914}, "sites": [["Co", "1a", 0, 0, 0], ["Rh", "1b", 0, 0, 0.5], ["Ga", "2h", 0.5, 0.5, 0.2363]], "relaxed_in": "r²SCAN", "starting_structure": "a calculated one from the Alexandria database"}, "ground_state": {"method": "r²SCAN", "program": "dft", "energy_above_hull_meV_per_atom": 7, "magnetic_order": "antiferromagnetic"}, "notes_on_the_results": {"notes": ["The free electrons' plasma energy is 4.10 eV (4.0 across c and 4.2 along c). The plasmon is given for light polarised along c, where the crystal conducts best. That polarisation's ε₁ first rises through zero at 1.94 eV, but with an ε₂ of 15 that is too damped to count as a plasmon. The lowest zero that is sharp, or has little loss, is the plasmon at 18.45 eV.", "Up to 8 eV, the mean ε₂ of the transitions between bands has a local peak of 13 at 6.9 eV. For light polarised along c, the ε₂ of the transitions between bands is already over 1 at 0.3 eV, the lowest energy that is looked at, so no onset is given. A clear window, in which it stays under 1 just above the plasmon, is looked for only where the plasmon lies under 5 eV.", "Between 0.5 and 5 eV, a small sphere of it in water absorbs with its most prominent peak at 4.27 eV, where its cross-section for each volume is 38 μm² per μm³ and ε is 1.4 + 7.6i for the polarisation that absorbs most. The sphere's plasmon needs ε₁ near −3.5 and a small ε₂.", "From 0.74 eV to 1.94 eV, ε₁ is negative for one polarisation and positive for another, and that is the widest of several such stretches. But to count as hyperbolic it has to be larger in size than ε₂ in both, and no such range is 0.05 eV wide. Within that stretch it comes nearest at 0.92 eV, where ε is −0.50 + 26i across c and −9.5 + 39i along c.", "The order of its spins splits polarisations that the structure makes alike, so its contrast between polarisations and any hyperbolic range may owe something to that order, and aren't given as values.", "The remaining notes are on the crystal's structure and ground state.", "Learned potentials relaxed some other structures of this formula and put them higher, and DFT didn't calculate them, so one may still be lower.", "In its magnetic order, a distortion strains the crystal by up to 0.5%, which is averaged out in the structure that is given."]}, "run_times": {"this_property": ["r²SCAN single point with independent-particle optics (8 atoms, 2,048 k-points, 114 bands, k·p interpolation between the k-points, spin-polarised): 2.5 min on 16 vCPUs (AMD EPYC)."]}}